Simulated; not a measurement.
{"formula": "K2UNp2Se6", "space_group": "C2/m", "property": "Bader charges", "method": {"name": "r²SCAN+rVV10, with Bader's analysis of the density", "program": "our DFT code", "known_error": "In our tests on over 100 crystals, our DFT code's and VASP's mean charges of an element differed by 0.01 e in the median, and by about 0.3 e at most, in perchlorates, where our DFT code's match a calculation with all the electrons."}, "notes": ["A Bader charge is not an oxidation state: in a salt it's usually smaller, and in an alloy it also counts how the atoms share the space.", "Our own script averages the atoms' charges, and gives any maximum of the density on a bond between two like atoms of a non-metal or metalloid to those atoms.", "The values leave out spin–orbit coupling.", "The remaining notes are on the crystal's structure and ground state.", "A partly filled 5f shell has several states in r²SCAN, and a calculation can end in one that is up to 0.1 eV per atom above the lowest, with another gap and another ranking of the magnetic orders.", "The ground state's moments on uranium and neptunium are the spins alone, without the orbital moments that spin–orbit coupling brings. The real moments on uranium and neptunium, and their order, may be quite different, or they may vanish.", "r²SCAN puts the filled 5f levels of uranium and neptunium too high and the empty ones too low, so the real gap may be much wider than r²SCAN's.", "r²SCAN+rVV10 can choose the wrong magnetic order, or give one to a crystal that really has none."], "caution": "The crystal's structure or ground state is in some doubt; see the notes after the results.", "structure": {"cell": {"a": 7.375, "b": 12.7, "c": 7.994, "beta": 107.93}, "sites": [["K", "4g", 0, 0.1688, 0], ["U", "2c", 0, 0, 0.5], ["Np", "4h", 0, 0.3337, 0.5], ["Se", "4i", 0.2547, 0, 0.2943], ["Se", "8j", 0.2328, 0.163, 0.7064]], "relaxed_in": "r²SCAN+rVV10", "starting_structure": "a calculated one from the Alexandria database"}, "values": {"mean_charges_e": {"K": 0.81, "U": 1.97, "Np": 1.81, "Se": -1.2}, "mean_basin_volumes_Å3": {"K": 22.3, "U": 21.1, "Np": 22.2, "Se": 39.6}}, "ground_state": {"method": "r²SCAN+rVV10", "program": "our DFT code", "energy_above_hull_meV_per_atom": 11, "magnetic_order": "antiferromagnetic"}, "notes_on_the_results": {"notes": ["The basins leave out 2% of the cell, where the density is under 0.001 electrons per bohr³.", "The remaining notes are on the crystal's structure and ground state.", "In its magnetic order, a distortion strains the crystal by up to 0.4%, which is averaged out in the structure that is given.", "The ground state's band edges weren't searched for again with spin–orbit coupling, so its gap with that may be too wide."]}, "run_times": {"this_property": ["Our DFT code, r²SCAN+rVV10 single point with Bader charges (22 atoms, 75 k-points, spin-polarised): 39 min on 16 vCPUs (Intel Xeon)."]}}